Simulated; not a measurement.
{"formula": "C19H20O4", "space_group": "P1", "property": "orbital make-up of the electronic states", "method": {"name": "r²SCAN+rVV10, with Löwdin's projections of the states", "program": "our DFT code", "known_error": "In our tests on 61 crystals, our DFT code and VASP agreed within 0.05 eV on a centre and 1 point on a share nine times in ten, but another choice of orbitals often changes a share by 10 to 60% of itself, and typically moves a centre by 0.1 eV, or by 0.3 for an early metal's d and 0.7 for a metal's p."}, "notes": ["Our DFT code projects the states on free atoms' orbitals, made orthogonal by Löwdin's method, and our own script averages over energy, so counts and shares are approximate.", "A shell's centre is the mean energy of the middle 80% of its filled states, over all its element's atoms, and its marks are the means around their 10% and 90% points. Its count includes its share of the bonds, so a formally empty shell has one too.", "What a shell has below the lowest energy that is counted, as in the 2s bands of N, O and F, is left out, so its count can be short.", "Energies are from the valence-band top, and states are counted down to −12 eV. A shell may have gaps between its marks, so its centre is a mean and needn't be a level. Weight in a distant band can pull a mark far out, and the centre too.", "The shares of the highest filled and the lowest empty state are means over any states that are degenerate with them. Those within 0.3 eV can differ, since a flatter band nearby can outweigh that state.", "The rest of the states lies in shells that aren't named, such as most elements' outer s, or in no orbital, as between the atoms.", "The remaining notes are on the crystal's structure and ground state.", "In a crystal of molecules, the gap in r²SCAN+rVV10 was typically 35 to 45% narrower than by G₀W₀ in our tests."], "values": {"filled_shells": {"C 2p": {"electrons_per_atom": 2.8, "centre_eV": -4.54, "lower_mark_eV": -8.9, "upper_mark_eV": -1.1}, "H 1s": {"electrons_per_atom": 0.7, "centre_eV": -4.94, "lower_mark_eV": -9.4, "upper_mark_eV": -2.2}, "O 2p": {"electrons_per_atom": 4.5, "centre_eV": -4.02, "lower_mark_eV": -7.8, "upper_mark_eV": -0.8}}, "shares_within_0.3_eV_of_the_valence_band_top_percent": {"C 2p": 62, "O 2p": 33, "H 1s": 3, "the rest": 2}, "shares_within_0.3_eV_of_the_conduction_band_bottom_percent": {"C 2p": 66, "O 2p": 22, "H 1s": 6, "the rest": 6}, "shares_of_the_highest_filled_state_percent": {"C 2p": 82, "O 2p": 14, "H 1s": 3, "the rest": 1}, "shares_of_the_lowest_empty_state_percent": {"C 2p": 64, "O 2p": 27, "H 1s": 5, "the rest": 4}}, "structure": {"cell": {"a": 5.175, "b": 7.5, "c": 9.775, "alpha": 77.64, "beta": 83.5, "gamma": 87.7}, "sites": [["C", "1a", 0, 0, 0], ["C", "1a", -0.0138, 0.8994, 0.5497], ["C", "1a", -0.0084, 0.7274, 0.6373], ["C", "1a", 0.1326, 0.5612, 0.2819], ["C", "1a", 0.1482, 0.218, 0.4584], ["C", "1a", 0.1593, 0.7541, 0.1927], ["C", "1a", 0.1682, 0.0308, 0.5533], ["C", "1a", 0.1735, 0.4031, 0.2006], ["C", "1a", 0.1784, 0.6835, 0.7315], ["C", "1a", 0.1866, 0.2135, 0.2984], ["C", "1a", 0.3089, 0.5287, 0.397], ["C", "1a", 0.3171, 0.3643, 0.482], ["C", "1a", 0.3547, 0.9849, 0.6476], ["C", "1a", 0.359, 0.8132, 0.7364], ["C", "1a", 0.4302, 0.4185, 0.1101], ["C", "1a", 0.454, 0.1404, 0.258], ["C", "1a", 0.8115, 0.0619, 0.8924], ["C", "1a", 0.8447, 0.2583, 0.8135], ["C", "1a", 0.9755, 0.8043, 0.0801], ["H", "1a", 0.0363, 0.2779, 0.7537], ["H", "1a", 0.006, 0.7181, 0.002], ["H", "1a", 0.0216, 0.4102, 0.1304], ["H", "1a", 0.0443, 0.1223, 0.2769], ["H", "1a", 0.1239, 0.8459, 0.2659], ["H", "1a", 0.1837, 0.55, 0.801], ["H", "1a", 0.3594, 0.7769, 0.1449], ["H", "1a", 0.4195, 0.6424, 0.4111], ["H", "1a", 0.4356, 0.339, 0.5688], ["H", "1a", 0.5005, 0.0817, 0.6534], ["H", "1a", 0.5034, 0.7799, 0.8101], ["H", "1a", 0.6146, 0.0393, 0.947], ["H", "1a", 0.6976, 0.2968, 0.7402], ["H", "1a", 0.8231, 0.3517, 0.8856], ["H", "1a", 0.7725, 0.7842, 0.1254], ["H", "1a", 0.8355, 0.9672, 0.8204], ["H", "1a", 0.8366, 0.9323, 0.4786], ["H", "1a", 0.8477, 0.628, 0.633], ["H", "1a", 0.9302, 0.546, 0.3317], ["H", "1a", 0.9442, 0.264, 0.4753], ["O", "1a", 0.1634, 0.101, 0.0213], ["O", "1a", 0.5107, 0.5388, 0.0154], ["O", "1a", 0.5598, 0.9994, 0.3052], ["O", "1a", 0.5861, 0.2667, 0.152]], "relaxed_in": "r²SCAN+rVV10", "starting_structure": "a measured one from the Crystallography Open Database"}, "ground_state": {"method": "r²SCAN+rVV10", "program": "our DFT code", "energy_above_hull_meV_per_atom": 170, "magnetic_order": "none"}, "notes_on_the_results": {"notes": ["The remaining notes are on the crystal's structure and ground state.", "Its volume ends 8% smaller than in the measured structure from which it began. The calculation leaves out thermal and zero-point expansion."]}, "run_times": {"this_property": ["Our DFT code, r²SCAN+rVV10 single point with density of states (43 atoms, 60 k-points, 528-point k-mesh for the density of states): 1.9 min on 16 vCPUs (AMD EPYC)."]}}